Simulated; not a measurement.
{"formula": "Na2CrHf2S6", "space_group": "C2/m", "property": "Bader charges", "method": {"name": "r²SCAN, with Bader's analysis of the density", "program": "our DFT code", "known_error": "In our tests on over 100 crystals, our DFT code's and VASP's mean charges of an element differed by 0.01 e in the median, and by about 0.3 e at most, in perchlorates, where our DFT code's match a calculation with all the electrons."}, "notes": ["A Bader charge is not an oxidation state: in a salt it's usually smaller, and in an alloy it also counts how the atoms share the space.", "Our own script averages the atoms' charges, and gives any maximum of the density on a bond between two like atoms of a non-metal or metalloid to those atoms.", "The values leave out spin–orbit coupling.", "The remaining notes are on the crystal's structure and ground state.", "r²SCAN can choose the wrong magnetic order, or give one to a crystal that really has none.", "r²SCAN puts the magnetic metals Cr, Fe and Co too low in energy beside many of their compounds, so this crystal's energy above the hull may be too high."], "caution": "The crystal's structure or ground state is in some doubt; see the notes after the results.", "structure": {"cell": {"a": 6.323, "b": 11.081, "c": 7.015, "beta": 106.89}, "sites": [["Na", "4g", 0, 0.1627, 0], ["Cr", "2c", 0, 0, 0.5], ["Hf", "4h", 0, 0.3302, 0.5], ["S", "4i", 0.2583, 0, 0.2959], ["S", "8j", 0.2438, 0.17, 0.7168]], "relaxed_in": "r²SCAN", "starting_structure": "a calculated one from the Alexandria database"}, "values": {"mean_charges_e": {"Na": 0.87, "Cr": 1.27, "Hf": 2.26, "S": -1.25}, "mean_basin_volumes_Å3": {"Na": 9.3, "Cr": 11.3, "Hf": 12.1, "S": 29.9}}, "ground_state": {"method": "r²SCAN", "program": "our DFT code", "energy_above_hull_meV_per_atom": 7, "magnetic_order": "antiferromagnetic"}, "notes_on_the_results": {"notes": ["The remaining notes are on the crystal's structure and ground state.", "Without a U, the gap in r²SCAN of a compound with moments on an open d shell can be several times too narrow."]}, "run_times": {"this_property": ["Our DFT code, r²SCAN single point with Bader charges (22 atoms, 256 k-points, spin-polarised): 62 s on 16 vCPUs (Intel Xeon)."]}}